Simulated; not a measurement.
{"formula": "Cu2TaSe4", "space_group": "P-42m", "property": "orbital make-up of the electronic states", "method": {"name": "r²SCAN+rVV10, with Löwdin's projections of the states", "program": "our DFT code", "known_error": "In our tests on 61 crystals, our DFT code and VASP agreed within 0.05 eV on a centre and 1 point on a share nine times in ten, but another choice of orbitals often changes a share by 10 to 60% of itself, and typically moves a centre by 0.1 eV, or by 0.3 for an early metal's d and 0.7 for a metal's p."}, "notes": ["Our DFT code projects the states on free atoms' orbitals, made orthogonal by Löwdin's method, and our own script averages over energy, so counts and shares are approximate.", "A shell's centre is the mean energy of the middle 80% of its filled states, over all its element's atoms, and its marks are the means around their 10% and 90% points. Its count includes its share of the bonds, so a formally empty shell has one too.", "Energies are from the Fermi level, and states are counted down to −12 eV, or −17 for Ta 5d and Se 4p. A shell may have gaps between its marks, so its centre is a mean and needn't be a level. Weight in a distant band can pull a mark far out, and the centre too.", "Densities of states are of both spins, and are converged to about 5%, except beside narrow peaks and in dips. Those at the Fermi level are averaged over about 0.1 eV, so beside a steep edge they take in its tail.", "The rest of the states lies in shells that aren't named, such as most elements' outer s, or in no orbital, as between the atoms. Most metals' empty p shells aren't projected on, so their neighbours' counts and shares take in part of that weight.", "These states are calculated without spin–orbit coupling, which would split Se 4p and Ta 5d."], "caution": "The crystal's structure or ground state is in some doubt; see the notes after the results.", "structure": {"cell": {"a": 5.703, "c": 5.178}, "sites": [["Cu", "2e", 0.5, 0, 0], ["Ta", "1a", 0, 0, 0], ["Se", "4n", 0.2513, 0.2513, 0.2553]], "relaxed_in": "r²SCAN+rVV10", "starting_structure": "a calculated one from the Alexandria database"}, "values": {"filled_shells": {"Cu 3d": {"electrons_per_atom": 9.6, "centre_eV": -2.42, "lower_mark_eV": -3.8, "upper_mark_eV": -1.1}, "Ta 5d": {"electrons_per_atom": 3.9, "centre_eV": null, "lower_mark_eV": null, "upper_mark_eV": -1.1}, "Se 4p": {"electrons_per_atom": 4.5, "centre_eV": -2.76, "lower_mark_eV": -4.7, "upper_mark_eV": -0.6}}, "states_at_the_fermi_level_per_eV_per_atom": 0.6, "mean_states_per_eV_per_atom_in_ranges_from_the_fermi_level": {"−1.5 to 0 eV": 0.75, "−0.3 to 0 eV": 0.78, "0 to 0.3 eV": 0.43, "0 to 1.5 eV": 0.095}, "shares_at_the_fermi_level_percent": {"Se 4p": 70, "Cu 3d": 25, "Ta 5d": 3, "the rest": 2}, "states_at_the_fermi_level_per_eV_per_atom_of_its_element": {"Cu 3d": 0.52, "Ta 5d": 0.13, "Se 4p": 0.73}}, "ground_state": {"method": "r²SCAN+rVV10", "program": "our DFT code", "energy_above_hull_meV_per_atom": 89, "magnetic_order": "ferromagnetic", "kind_of_order_is_decided_in_this_method": false}, "notes_on_the_results": {"notes": ["Part of Ta 5d lies far down, among the s bands, which pull its lower mark down to −8.3 eV, and can pull its centre too, which comes out at −2.87 eV, so neither is given as a value.", "Within 1.5 eV of the Fermi level the density of states, per eV and atom and averaged over about 0.1 eV, is highest (1.42) at the lower end of that range. Within 1.5 eV of the Fermi level it is lowest (0.000) at +1.30 eV.", "The remaining notes are on the crystal's structure and ground state.", "The magnetic order is undecided, since the lowest states are too close to rank with confidence. DFT often gives a metal weak moments that the real one lacks, so this one's may not be real."]}, "run_times": {"this_property": ["Our DFT code, r²SCAN+rVV10 single point with density of states (7 atoms, 252 k-points, 1,872-point k-mesh for the density of states, spin-polarised): 45 s on 16 vCPUs (AMD EPYC)."]}}